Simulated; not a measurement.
{"formula": "AgGa2AsSe2", "space_group": "I-4m2", "property": "effective masses", "method": {"name": "r²SCAN+rVV10 without spin–orbit coupling or phonons, as the bare bands' conductivity masses, averaged over each edge's carriers at 300 K", "program": "The DFT code and BoltzTraP2 26.3.1"}, "notes": ["A carrier's mass is the harmonic mean over directions.", "The distance to the next band is the least at one k-point, among the states within 0.1 eV of the edge.", "Spin–orbit coupling splits a degenerate valence top, and can make the holes' density-of-states mass lighter.", "The remaining notes are on the crystal's structure and ground state.", "r²SCAN+rVV10 puts Cu's and Ag's filled d levels too high, so such a compound's gap is typically 0.6 to 1.1 eV too narrow, and can close."], "caution": "Some of these results are doubtful; see the notes after them.", "values": {"electron_mass_mₑ": 0.078, "electron_masses_by_direction_mₑ": {"in the ab plane": 0.065, "along c": 0.13}, "electron_density_of_states_mass_mₑ": 0.073, "effective_density_of_conduction_states_at_300_K_per_cm3": 4.9e+17, "conduction_bottom_at": "Γ", "distance_to_the_next_conduction_band_eV": 1.65, "hole_mass_mₑ": 0.64, "hole_masses_by_direction_mₑ": {"in the ab plane": 0.6, "along c": 0.72}, "hole_density_of_states_mass_mₑ": 1.5, "effective_density_of_valence_states_at_300_K_per_cm3": 4.5e+19, "valence_top_at": "Γ", "distance_to_the_next_valence_band_eV": 0.0}, "structure": {"cell": {"a": 3.965, "c": 18.226}, "sites": [["Ag", "2a", 0, 0, 0], ["Ga", "4e", 0, 0, 0.3273], ["As", "2c", 0, 0.5, 0.25], ["Se", "4f", 0, 0.5, 0.5946]], "relaxed_in": "r²SCAN+rVV10", "starting_structure": "a calculated one, made by putting other elements into a structure from the Materials Project or the Crystallography Open Database and relaxing it with the learned potential PET-OMat"}, "ground_state": {"method": "r²SCAN+rVV10", "program": "dft", "energy_above_hull_meV_per_atom": 24, "magnetic_order": "none"}, "notes_on_the_results": {"notes": ["Two bands meet at the valence top.", "The gap of these bands, 0.37 eV, is well under HSE06's with spin–orbit coupling, 0.85, so a light band's mass is probably too light."], "on_the_method": {"known_error": "These bands' gap is far from HSE06's, which our tests don't cover, and a light band's mass can then be off by a factor of two or more."}}, "run_times": {"this_property": ["r²SCAN+rVV10 single point with band energies (6 atoms, 243 k-points, bands at 60 k-points): 12 s on 4 vCPUs (AMD EPYC).", "r²SCAN+rVV10 single point with band energies, 5 runs (6 atoms, 243 k-points): from 6 s (bands at 175 k-points) to 19 s (bands at 249 k-points) on 16 vCPUs (AMD EPYC), summing to 59 s.", "BoltzTraP2, band interpolation and Boltzmann transport (6 atoms, 3 bands, 684 irreducible k-points): 36 s on 4 vCPUs (AMD EPYC).", "Together these used 19 vCPU-minutes."]}}